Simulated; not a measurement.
{"material": "Zr(0001) on Sr-ended SrHfO₃(101) (orthorhombic perovskite structure)", "family": "metal films on oxides and halides", "design": {"metal": "Zr(0001)", "substrate": "SrHfO3(101):Sr"}, "interface": "Zr(0001) on Sr-ended SrHfO₃(101) (orthorhombic perovskite structure)", "metal_structure": "hcp", "model": "A clean film on a clean face, at 0 K. It is strained to a common cell with at least six of its atoms to a layer, and never to a smaller one or a multiple of that, even where the two lattices match, so it usually meets the face at many different sites. The work of adhesion is the work to part them, or twice the metal's surface energy if that is less. The contact angle follows from it by the Young–Dupré equation.", "method": "r²SCAN+rVV10 with PAW at 450 eV, in the DFT code. The learned potential PET-MAD searched for the face's reconstruction and the film's placing, and DFT relaxed the lowest that it found, with the ceramic's lower half held and the film's outer layers rigid. There is no dipole correction. Each material's crystal and surface energy, and an insulator's band edges, were calculated once beforehand, and aren't among this design's timed runs.", "check_against_measurements": {"summary": "The work of adhesion was compared with published wetting, mostly read at second hand (Harding 1970, Ogino 1973, Li 1992, Gladkikh 2015, and others). Nearly all is of liquid drops, whose works were divided by 0.78, the median ratio of the liquids' measured tensions to the calculated surface energies. On 46 pairs, changes were 0.73 J/m² off, against 0.84 for predicting none, but changes of substrate alone were no better than predicting none, and Fe, Co and Ni on silica came out about 1 J/m² too low. So the least change is supported only for a change of metal. A single contact angle, fitted to all pairs, does better, at 0.60. Pairs that reacted in the laboratory were left out, though some are allowed here, such as Ti on MgO. The angle was not scored, and the height and the barrier are unchecked. Three pairs that were found later, on Y₂O₃ and BaTiO₃, were missed by 0.4 to 0.6 J/m², and leave those figures nearly as they are. Only 16 of the listed crystals were compared, so the rest are unchecked, as are films of Sb, Bi and compounds.", "properties": {"work of adhesion": {"bar": "missed, with an error in a change of 0.73 J/m² where at most 0.45 was allowed, and 73% of signs right where 80% were needed", "least_change_taken_as_resolved": "0.8 J/m²"}}, "failed": {"a work of adhesion's change between two substrates": "an error in a change of 0.68 J/m², against a bar of 0.45 and 0.60 for predicting no change"}}, "warnings": ["This face's ending names its highest atoms, or an ionic crystal's highest cation, which needn't make up its whole outer plane."], "caution": "Some of these results are doubtful; see the notes after them.", "work_of_adhesion_J_per_m2": 1.69, "work_to_part_J_per_m2": 1.69, "work_to_part_before_sides_relax_J_per_m2": 2.55, "work_to_part_by_PET_MAD_J_per_m2": 1.32, "given_back_as_sides_relax_J_per_m2": {"film": 0.68, "ceramic": 0.18}, "contact_angle_degrees": 98, "metal_surface_energy_J_per_m2": 1.95, "ceramic_surface_energy_mean_of_both_faces_J_per_m2": 1.5, "first_layer_above_highest_ceramic_atom_angstrom": 2.57, "first_layer_to_nearest_ceramic_atom": {"Zr–O": {"least_angstrom": 2.11, "mean_angstrom": 3.07, "film_atoms": 15, "film_atoms_near_the_least": 8, "near_means_within_angstrom": 0.35}, "Zr–Hf": {"least_angstrom": 4.17, "mean_angstrom": 4.93, "film_atoms": 15, "film_atoms_near_the_least": 8, "near_means_within_angstrom": 0.35}, "Zr–Sr": {"least_angstrom": 3.27, "mean_angstrom": 3.4, "film_atoms": 15, "film_atoms_near_the_least": 15, "near_means_within_angstrom": 0.35}}, "in_the_top_angstrom_of_a_cell_of_the_bare_face": "4 O and 4 Sr", "area_angstrom2": 132.8, "film_principal_strains": [0.0069, -0.0291], "angle_as_laid_between_film_shortest_in_plane_bond_and_face_shortest_repeat_degrees": 0.0, "k_mesh": [2, 2, 1], "electron_barrier_with_HSE06_edges_eV": 1.32, "ceramic_HSE06_gap_on_its_mesh_eV": 5.88, "barrier_range_over_the_middle_atoms_eV": 0.45, "barrier_definition": "The bulk's HSE06 conduction edge, lined up on the electrostatic potential at the slab's middle atoms, less the slab's r²SCAN+rVV10 Fermi level. The range is the span of those atoms' line-ups. That span is between single sites of a thin, relaxed slab, and isn't the mean's error. In 173 test designs the innermost atoms alone moved the mean by at most about 0.25 eV.", "bulk_HSE06_and_r2SCAN_edges_seconds_on_16_CPUs": 79, "crystals": ["SrHfO₃ is indexed in Pnma, with a = 5.781 Å, b = 8.139 Å, c = 5.754 Å, as DFT relaxed it. It started from the Materials Project's entry mp-3378, which PET-MAD relaxed first."], "structure_relaxed_by_PET_MAD": {"cell_angstrom": [[-8.156, 8.139, 0.0], [-8.156, -8.139, 0.0], [0.0, 0.0, 32.233]], "elements": ["O", "O", "O", "O", "O", "O", "O", "O", "Hf", "Hf", "Hf", "Hf", "Hf", "Hf", "Hf", "Hf", "O", "O", "O", "O", "O", "O", "O", "O", "Sr", "Sr", "Sr", "Sr", "O", "O", "O", "O", "O", "O", "O", "O", "Sr", "Sr", "Sr", "Sr", "O", "O", "O", "O", "O", "O", "O", "O", "Hf", "Hf", "Hf", "Hf", "Hf", "Hf", "Hf", "Hf", "O", "O", "O", "O", "O", "O", "O", "O", "Sr", "Sr", "Sr", "Sr", "O", "O", "O", "O", "O", "O", "O", "O", "Sr", "Sr", "Sr", "Sr", "O", "O", "O", "O", "O", "O", "O", "O", "Hf", "Hf", "Hf", "Hf", "Hf", "Hf", "Hf", "Hf", "O", "O", "O", "O", "O", "O", "O", "O", "Sr", "Sr", "Sr", "Sr", "O", "O", "O", "O", "O", "O", "O", "O", "Sr", "Sr", "Sr", "Sr", "Zr", "Zr", "Zr", "Zr", "Zr", "Zr", "Zr", "Zr", "Zr", "Zr", "Zr", "Zr", "Zr", "Zr", "Zr", "Zr", "Zr", "Zr", "Zr", "Zr", "Zr", "Zr", "Zr", "Zr", "Zr", "Zr", "Zr", "Zr", "Zr", "Zr", "Zr", "Zr", "Zr", "Zr", "Zr", "Zr", "Zr", "Zr", "Zr", "Zr", "Zr", "Zr", "Zr", "Zr", "Zr", "Zr", "Zr", "Zr", "Zr", "Zr", "Zr", "Zr", "Zr", "Zr", "Zr", "Zr", "Zr", "Zr", "Zr", "Zr"], "positions_angstrom": [[-6.122, 2.038, 5.5], [-6.122, -6.101, 5.5], [-12.189, -4.011, 5.71], [-4.033, -4.011, 5.71], [-12.189, -0.052, 5.711], [-4.033, -0.052, 5.711], [-10.022, -2.032, 5.634], [-10.022, 6.107, 5.634], [-6.05, 0.064, 5.914], [-14.206, 0.064, 5.914], [-2.015, -0.028, 5.94], [-10.172, -0.028, 5.94], [-10.172, -4.036, 5.939], [-10.172, 4.103, 5.939], [-6.05, 4.012, 5.914], [-6.05, -4.127, 5.914], [-10.167, -6.102, 6.118], [-10.167, 2.037, 6.118], [-8.111, 0.047, 6.132], [-8.111, -8.092, 6.132], [-8.111, 4.029, 6.132], [-8.111, -4.111, 6.132], [-6.13, 6.108, 6.062], [-6.13, -2.032, 6.062], [-12.262, -2.033, 7.646], [-4.105, -2.033, 7.646], [-8.143, -2.033, 7.68], [-8.143, 6.106, 7.68], [-5.843, 3.756, 7.849], [-5.843, -4.383, 7.849], [-5.844, 0.319, 7.849], [-14.0, 0.319, 7.849], [-10.41, -0.288, 7.866], [-2.254, -0.288, 7.866], [-10.411, -3.78, 7.866], [-10.411, 4.36, 7.866], [-8.049, 2.038, 7.774], [-8.049, -6.101, 7.774], [-3.907, 2.037, 7.86], [-12.064, 2.037, 7.86], [-9.921, -6.104, 9.518], [-9.921, 2.035, 9.518], [-8.105, 4.385, 9.659], [-8.105, -3.754, 9.659], [-8.106, 7.824, 9.66], [-8.106, -0.316, 9.66], [-13.878, -2.034, 9.631], [-5.722, -2.034, 9.631], [-1.977, 0.008, 9.923], [-10.134, 0.008, 9.923], [-6.075, 0.005, 9.916], [-14.231, 0.005, 9.916], [-6.074, 4.066, 9.916], [-6.074, -4.074, 9.916], [-10.134, -4.076, 9.923], [-10.134, 4.063, 9.923], [-6.416, 2.035, 10.115], [-6.416, -6.104, 10.115], [-4.029, 0.302, 10.154], [-12.185, 0.302, 10.154], [-4.029, 3.768, 10.154], [-12.185, 3.768, 10.154], [-10.372, -2.035, 10.237], [-2.215, -2.035, 10.237], [-8.188, -2.045, 11.754], [-8.179, 6.112, 11.782], [-12.311, -2.025, 11.824], [-4.144, -2.049, 11.814], [-9.834, -4.352, 11.964], [-9.907, 3.768, 11.978], [-1.698, 0.292, 11.967], [-9.875, 0.29, 12.0], [-14.45, -0.262, 11.983], [-6.331, -0.305, 11.966], [-6.313, 4.381, 11.926], [-6.297, -3.81, 11.977], [-3.915, 2.039, 11.972], [-12.073, 2.034, 11.977], [-8.03, 2.048, 12.009], [-8.012, -6.109, 12.003], [-5.843, 2.004, 13.671], [-13.999, 2.034, 13.722], [-12.137, -3.82, 13.732], [-3.988, -3.885, 13.789], [-12.142, -0.198, 13.804], [-4.003, -0.258, 13.72], [-9.77, -2.043, 13.787], [-9.85, 6.124, 13.815], [-6.063, -0.025, 13.988], [-14.196, 0.004, 14.025], [-6.057, 4.068, 13.983], [-6.056, -4.076, 14.01], [-1.976, 0.018, 13.995], [-10.098, -0.026, 14.051], [-10.106, -4.065, 13.989], [-10.093, 4.084, 14.013], [-2.207, 2.046, 14.158], [-10.24, 2.032, 14.325], [-8.062, 0.211, 14.385], [-8.083, -7.956, 14.312], [-8.084, 3.86, 14.202], [-8.066, -4.314, 14.336], [-6.19, 6.12, 14.31], [-6.213, -2.058, 14.275], [-12.313, -2.167, 15.815], [-4.055, -2.011, 15.696], [-8.163, -2.034, 15.882], [-8.11, 6.123, 15.896], [-5.879, 3.751, 15.931], [-5.677, -4.252, 16.121], [-5.701, 0.058, 16.101], [-13.946, 0.322, 16.127], [-10.401, -0.464, 16.122], [-2.279, -0.024, 16.117], [-10.365, -3.936, 16.108], [-10.277, 4.508, 16.109], [-7.92, 2.124, 16.066], [-8.134, -6.167, 16.006], [-4.082, 2.088, 15.863], [-12.096, 2.041, 15.853], [-18.774, 0.087, 18.221], [-20.88, 2.439, 19.272], [-15.73, -4.226, 19.213], [-16.293, 2.142, 19.291], [-18.47, 4.17, 18.211], [-21.228, 5.639, 19.254], [-16.217, -1.228, 19.24], [-13.808, 3.808, 18.192], [-15.982, 5.821, 19.231], [-18.667, 7.493, 18.222], [-13.82, 0.437, 18.24], [-18.54, -3.335, 18.204], [-21.892, -0.299, 18.19], [-16.228, 9.057, 19.324], [-11.102, 2.143, 19.244], [-18.152, -0.95, 21.483], [-20.798, 0.504, 21.445], [-23.409, 2.36, 21.666], [-15.37, 0.641, 21.606], [-18.263, 2.281, 21.449], [-20.739, 4.001, 21.718], [-15.262, -2.542, 21.673], [-12.843, 2.491, 21.483], [-15.403, 4.048, 21.576], [-18.229, 5.624, 21.302], [-12.564, -0.596, 21.377], [-18.012, -4.148, 21.405], [-12.65, 5.573, 20.638], [-15.296, 7.194, 21.661], [-18.051, 8.802, 21.613], [-18.926, 0.717, 24.164], [-21.645, 2.345, 24.164], [-16.207, -4.166, 24.164], [-16.207, 2.345, 24.164], [-18.926, 3.973, 24.164], [-21.645, 5.601, 24.164], [-16.207, -0.911, 24.164], [-13.488, 3.973, 24.164], [-16.207, 5.601, 24.164], [-18.926, 7.229, 24.164], [-13.488, 0.717, 24.164], [-18.926, -2.538, 24.164], [-21.645, -0.911, 24.164], [-16.207, 8.856, 24.164], [-10.769, 2.345, 24.164], [-18.02, -0.911, 26.733], [-20.738, 0.717, 26.733], [-23.457, 2.345, 26.733], [-15.301, 0.717, 26.733], [-18.02, 2.345, 26.733], [-20.738, 3.973, 26.733], [-15.301, -2.538, 26.733], [-12.582, 2.345, 26.733], [-15.301, 3.973, 26.733], [-18.02, 5.601, 26.733], [-12.582, -0.911, 26.733], [-18.02, -4.166, 26.733], [-12.582, 5.601, 26.733], [-15.301, 7.229, 26.733], [-18.02, 8.856, 26.733]]}, "structure_relaxed_by_DFT": {"cell_angstrom": [[-8.156, 8.139, 0.0], [-8.156, -8.139, 0.0], [0.0, 0.0, 32.233]], "elements": ["O", "O", "O", "O", "O", "O", "O", "O", "Hf", "Hf", "Hf", "Hf", "Hf", "Hf", "Hf", "Hf", "O", "O", "O", "O", "O", "O", "O", "O", "Sr", "Sr", "Sr", "Sr", "O", "O", "O", "O", "O", "O", "O", "O", "Sr", "Sr", "Sr", "Sr", "O", "O", "O", "O", "O", "O", "O", "O", "Hf", "Hf", "Hf", "Hf", "Hf", "Hf", "Hf", "Hf", "O", "O", "O", "O", "O", "O", "O", "O", "Sr", "Sr", "Sr", "Sr", "O", "O", "O", "O", "O", "O", "O", "O", "Sr", "Sr", "Sr", "Sr", "O", "O", "O", "O", "O", "O", "O", "O", "Hf", "Hf", "Hf", "Hf", "Hf", "Hf", "Hf", "Hf", "O", "O", "O", "O", "O", "O", "O", "O", "Sr", "Sr", "Sr", "Sr", "O", "O", "O", "O", "O", "O", "O", "O", "Sr", "Sr", "Sr", "Sr", "Zr", "Zr", "Zr", "Zr", "Zr", "Zr", "Zr", "Zr", "Zr", "Zr", "Zr", "Zr", "Zr", "Zr", "Zr", "Zr", "Zr", "Zr", "Zr", "Zr", "Zr", "Zr", "Zr", "Zr", "Zr", "Zr", "Zr", "Zr", "Zr", "Zr", "Zr", "Zr", "Zr", "Zr", "Zr", "Zr", "Zr", "Zr", "Zr", "Zr", "Zr", "Zr", "Zr", "Zr", "Zr", "Zr", "Zr", "Zr", "Zr", "Zr", "Zr", "Zr", "Zr", "Zr", "Zr", "Zr", "Zr", "Zr", "Zr", "Zr"], "positions_angstrom": [[-6.122, 2.038, 5.5], [-6.122, -6.101, 5.5], [-12.189, -4.011, 5.71], [-4.033, -4.011, 5.71], [-12.189, -0.052, 5.711], [-4.033, -0.052, 5.711], [-10.022, -2.032, 5.634], [-10.022, 6.107, 5.634], [-6.05, 0.064, 5.914], [-14.206, 0.064, 5.914], [-2.015, -0.028, 5.94], [-10.172, -0.028, 5.94], [-10.172, -4.036, 5.939], [-10.172, 4.103, 5.939], [-6.05, 4.012, 5.914], [-6.05, -4.127, 5.914], [-10.167, -6.102, 6.118], [-10.167, 2.037, 6.118], [-8.111, 0.047, 6.132], [-8.111, -8.092, 6.132], [-8.111, 4.029, 6.132], [-8.111, -4.111, 6.132], [-6.13, 6.108, 6.062], [-6.13, -2.032, 6.062], [-12.262, -2.033, 7.646], [-4.105, -2.033, 7.646], [-8.143, -2.033, 7.68], [-8.143, 6.106, 7.68], [-5.843, 3.756, 7.849], [-5.843, -4.383, 7.849], [-5.844, 0.319, 7.849], [-14.0, 0.319, 7.849], [-10.41, -0.288, 7.866], [-2.254, -0.288, 7.866], [-10.411, -3.78, 7.866], [-10.411, 4.36, 7.866], [-8.049, 2.038, 7.774], [-8.049, -6.101, 7.774], [-3.907, 2.037, 7.86], [-12.064, 2.037, 7.86], [-9.921, -6.104, 9.518], [-9.921, 2.035, 9.518], [-8.105, 4.385, 9.659], [-8.105, -3.754, 9.659], [-8.106, 7.824, 9.66], [-8.106, -0.316, 9.66], [-13.878, -2.034, 9.631], [-5.722, -2.034, 9.631], [-1.977, 0.008, 9.923], [-10.134, 0.008, 9.923], [-6.075, 0.005, 9.916], [-14.231, 0.005, 9.916], [-6.074, 4.066, 9.916], [-6.074, -4.074, 9.916], [-10.134, -4.076, 9.923], [-10.134, 4.063, 9.923], [-6.416, 2.035, 10.115], [-6.416, -6.104, 10.115], [-4.029, 0.302, 10.154], [-12.185, 0.302, 10.154], [-4.029, 3.768, 10.154], [-12.185, 3.768, 10.154], [-10.372, -2.035, 10.237], [-2.215, -2.035, 10.237], [-8.161, -2.023, 11.773], [-8.175, 6.12, 11.789], [-12.303, -2.033, 11.849], [-4.152, -2.062, 11.834], [-9.925, -4.412, 11.944], [-9.938, 3.74, 11.934], [-1.721, 0.325, 11.946], [-9.897, 0.311, 11.949], [-14.462, -0.287, 11.949], [-6.312, -0.268, 11.948], [-6.257, 4.377, 11.943], [-6.276, -3.764, 11.946], [-3.941, 2.027, 11.984], [-12.056, 2.033, 11.976], [-8.039, 2.014, 12.03], [-8.034, -6.105, 12.018], [-5.842, 2.031, 13.78], [-14.007, 2.036, 13.622], [-12.201, -3.829, 13.856], [-3.991, -3.9, 13.8], [-12.177, -0.219, 13.77], [-4.011, -0.261, 13.62], [-9.865, -2.054, 13.63], [-9.845, 6.114, 13.726], [-6.014, -0.031, 14.013], [-14.231, 0.032, 14.002], [-6.115, 4.102, 13.997], [-6.055, -4.089, 14.002], [-2.033, 0.014, 13.99], [-10.135, -0.051, 13.994], [-10.147, -4.056, 13.974], [-10.109, 4.089, 13.971], [-2.265, 2.046, 14.223], [-10.269, 2.006, 14.23], [-8.067, 0.131, 14.223], [-8.116, -7.886, 14.226], [-8.102, 3.776, 14.021], [-8.089, -4.302, 14.183], [-6.27, 6.134, 14.27], [-6.163, -2.064, 14.28], [-12.345, -2.041, 15.832], [-4.1, -2.16, 15.901], [-8.172, -2.037, 15.774], [-8.236, 6.251, 15.812], [-6.178, 3.88, 16.076], [-5.785, -4.359, 16.069], [-5.669, 0.135, 16.068], [-13.989, 0.356, 16.066], [-10.328, -0.438, 16.042], [-2.297, -0.246, 16.059], [-10.256, -3.75, 16.031], [-10.142, 4.362, 16.053], [-8.105, 2.016, 15.841], [-8.146, -6.081, 15.943], [-4.132, 2.218, 15.905], [-12.083, 2.045, 15.856], [-18.776, -0.042, 18.176], [-20.344, 2.508, 19.227], [-14.761, -4.136, 18.201], [-16.58, 2.071, 19.196], [-18.289, 4.423, 18.135], [-20.93, 5.853, 19.229], [-16.174, -1.345, 19.077], [-14.027, 3.639, 18.226], [-15.818, 6.073, 19.09], [-18.466, 7.545, 18.194], [-13.961, 0.497, 18.202], [-17.95, -3.782, 18.166], [-21.894, -0.004, 18.199], [-16.45, 9.586, 19.099], [-11.377, 2.137, 19.238], [-18.15, -0.874, 21.322], [-20.863, 0.548, 21.296], [-23.351, 2.46, 21.34], [-15.389, 0.627, 21.388], [-18.246, 2.359, 21.506], [-20.784, 4.056, 21.645], [-15.344, -2.517, 21.446], [-12.96, 2.522, 21.39], [-15.404, 4.169, 21.353], [-18.192, 5.592, 21.166], [-12.566, -0.603, 21.417], [-18.023, -4.134, 21.308], [-12.519, 5.576, 20.224], [-15.315, 7.292, 21.512], [-18.032, 8.827, 21.465], [-18.961, 0.793, 24.005], [-21.68, 2.42, 24.005], [-16.242, -4.091, 24.005], [-16.242, 2.42, 24.005], [-18.961, 4.048, 24.005], [-21.68, 5.676, 24.005], [-16.242, -0.835, 24.005], [-13.524, 4.048, 24.005], [-16.242, 5.676, 24.005], [-18.961, 7.304, 24.005], [-13.524, 0.793, 24.005], [-18.961, -2.463, 24.005], [-21.68, -0.835, 24.005], [-16.242, 8.932, 24.005], [-10.805, 2.42, 24.005], [-18.055, -0.835, 26.574], [-20.774, 0.793, 26.574], [-23.492, 2.42, 26.574], [-15.336, 0.793, 26.574], [-18.055, 2.42, 26.574], [-20.774, 4.048, 26.574], [-15.336, -2.463, 26.574], [-12.617, 2.42, 26.574], [-15.336, 4.048, 26.574], [-18.055, 5.676, 26.574], [-12.617, -0.835, 26.574], [-18.055, -4.091, 26.574], [-12.617, 5.676, 26.574], [-15.336, 7.304, 26.574], [-18.055, 8.932, 26.574]]}, "notes_on_the_results": {"warnings": ["The first layer's atoms have moved sideways against one another by 0.9 Å in rms, so that layer has turned or rearranged under the rest of the film, and the results are for that structure. In PET-MAD this placing takes 1.32 J/m² to part, against a median of 1.31 for all 16."]}, "run_times": ["search of a film's placings with PET-MAD (180 atoms): 324 s on 16 vCPUs (AMD EPYC).", "r²SCAN+rVV10 relaxation of a slab, 6 runs (60 to 180 atoms): 31 to 3,012 s each on 16 vCPUs (AMD EPYC).", "r²SCAN+rVV10 levels of a slab (180 atoms): 151 s on 16 vCPUs (AMD EPYC)."]}